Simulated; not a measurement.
{"formula": "TmTl3", "space_group": "Pm-3m", "property": "orbital make-up of the electronic states", "method": {"name": "r²SCAN, with Löwdin's projections of the states", "program": "our DFT code", "known_error": "In our tests on 61 crystals, our DFT code and VASP agreed within 0.05 eV on a centre and 1 point on a share nine times in ten, but another choice of orbitals often changes a share by 10 to 60% of itself, and typically moves a centre by 0.1 eV, or by 0.3 for an early metal's d and 0.7 for a metal's p."}, "notes": ["Our DFT code projects the states on free atoms' orbitals, made orthogonal by Löwdin's method, and our own script averages over energy, so counts and shares are approximate.", "A shell's centre is the mean energy of the middle 80% of its filled states, over all its element's atoms, and its marks are the means around their 10% and 90% points. Its count includes its share of the bonds, so a formally empty shell has one too.", "Energies are from the Fermi level, and states are counted down to −17 eV. A shell may have gaps between its marks, so its centre is a mean and needn't be a level. Weight in a distant band can pull a mark far out, and the centre too.", "Densities of states are of both spins, and are converged to about 5%, except beside narrow peaks and in dips. Those at the Fermi level are averaged over about 0.1 eV, so beside a steep edge they take in its tail.", "The rest of the states lies in shells that aren't named, such as most elements' outer s, or in no orbital, as between the atoms. Most metals' empty p shells aren't projected on, so their neighbours' counts and shares take in part of that weight.", "The d shell of Tm is wide enough to take in part of the neighbours' states, so its weight in the filled states and at the Fermi level can be too high.", "These states are calculated without spin–orbit coupling, which would split Tl 6p.", "The remaining notes are on the crystal's structure and ground state.", "Tm is calculated as trivalent, with its 4f electrons held in the core, so their moment and levels are left out. Its PAW file is pslibrary's, regenerated with an added f projector that was set by agreement with VASP.", "The ground state's values with spin–orbit coupling are our DFT code's without it, plus the changes that VASP finds in r²SCAN, since our DFT code can't add it with our PAW files that hold 4f electrons in the core."], "structure": {"cell": {"a": 4.696}, "sites": [["Tm", "1a", 0, 0, 0], ["Tl", "3c", 0, 0.5, 0.5]], "relaxed_in": "r²SCAN", "starting_structure": "a measured one from the Crystallography Open Database"}, "values": {"filled_shells": {"Tm 5d": {"electrons_per_atom": 2.1, "centre_eV": -2.27, "lower_mark_eV": -7.7, "upper_mark_eV": -0.2}, "Tl 6s": {"electrons_per_atom": 1.3, "centre_eV": -6.31, "lower_mark_eV": -9.4, "upper_mark_eV": -2.6}, "Tl 6p": {"electrons_per_atom": 1.8, "centre_eV": -3.04, "lower_mark_eV": -8.4, "upper_mark_eV": -0.5}}, "states_at_the_fermi_level_per_eV_per_atom": 0.47, "mean_states_per_eV_per_atom_in_ranges_from_the_fermi_level": {"−1.5 to 0 eV": 0.58, "−0.3 to 0 eV": 0.59, "0 to 0.3 eV": 0.33, "0 to 1.5 eV": 0.41}, "shares_at_the_fermi_level_percent": {"Tl 6p": 47, "Tm 5d": 37, "Tl 6s": 12, "the rest": 4}, "states_at_the_fermi_level_per_eV_per_atom_of_its_element": {"Tm 5d": 0.69, "Tl 6s": 0.072, "Tl 6p": 0.3}}, "ground_state": {"method": "r²SCAN", "program": "our DFT code", "energy_above_hull_meV_per_atom": 0, "magnetic_order_without_4f_moments": "none"}, "notes_on_the_results": {"notes": ["Within 1.5 eV of the Fermi level the density of states, per eV and atom and averaged over about 0.1 eV, is highest (0.67) at −1.00 eV. It stays above half of that from −2.33 to +0.13 eV. Within 1.5 eV of the Fermi level it is lowest (0.23) at +0.30 eV."]}, "run_times": {"this_property": ["Our DFT code, r²SCAN single point with density of states (4 atoms, 8×8×8 k-mesh, 14×14×14 k-mesh for the density of states): 12 s on 4 vCPUs (AMD EPYC)."]}}